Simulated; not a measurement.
{"material": "amorphous Ge₁₅Te₅₅S₂₄Se₆", "family": "selector and phase-change alloys", "design": {"base": "Te", "second": "Ge", "second_percent": 15, "third": "Se", "third_percent": 6, "fourth": "S", "fourth_percent": 24}, "nominal_atomic_percent": {"Ge": 15.0, "S": 24.0, "Se": 6.0, "Te": 55.0}, "method": "One cell of this glass, which learned potentials quenched from the melt and DFT then relaxed. One cell's values scatter about the glass's. The melts were cooled under a load, which was chosen to bring six trial glasses near their measured densities. So fast a quench leaves more disorder than a real glass has, and the composition may really crystallise or unmix. The cells were relaxed in r²SCAN+rVV10 at one k-point, without spin, first by VASP and then more tightly by our DFT code, which moved this cell's atoms by up to 1.10 Å. The density, the neighbours, the spectrum and HSE06's levels are our DFT code's, of the cells as it left them. The moduli, the formation energy and any dielectric constant are VASP's, of the cells as VASP had left them. A cell counts as relaxed if no force is over 0.15 eV/Å. A learned potential proposes how the ions follow a strain or a field, and directions in which it slides are pinned. That can leave one cell's modulus a fifth too high. The moduli are Voigt's averages, an upper bound. Neighbours are counted within 0.4 Å of the sum of their covalent radii but not across four-membered rings, and their means are over the atoms. The mean bond length averages each kind of bond's median. The formation energy is from the elements' crystals and molecules, whose runs had their own cutoff and k-meshes, with no correction. The electrons' responses are plain r²SCAN's. The spectrum is our DFT code's, of independent electrons on a 2×2×2 mesh, with the empty bands raised by HSE06's shift. Tauc's line is fitted where α is 100,000 to 400,000 per cm. The index is at 1550 nm, from that spectrum alone. The index leaves out the defects' absorption, below the Tauc gap or under 0.25 eV in r²SCAN. From that cut up to the foot of the range of Tauc's fit, or to 0.2 eV above the cut if that is higher, ε₂ is capped by a curve of Tauc's form, (1 − cut/E)², which is scaled to meet the spectrum there, so that ε₂ falls to zero with no step. That shape is a choice. The cut, and the share of ε₂ that the cap keeps, are the whole glass's. A nearly gapless cell's index can be a fifth from the others'. In plain r²SCAN this cell's gap is 0.80 eV at Γ, but 0.48 eV on the spectrum's mesh, so a gap at Γ overstates its band gap.", "check_against_measurements": {"summary": "Against measurements on chalcogenide films and glasses, this method's mean error, and its root-mean-square error in a change, were: density 3% low and 4% (32 cases, and 1 with no value); Young's modulus 14% low and 20% (32 cases); index 7% high and 11% (18 cases); dielectric constant κ 4% high and 24% (8 cases, and 2 with no value); Tauc gap 22% low and 29% (27 cases). Over amorphous materials of all sorts, they were 1% high and 2% for 50 bond lengths, and 1% high and 13% for 53 coordination numbers. Between like materials the Tauc gap did no better than predicting no change. There were too few cases to judge dielectric constant κ. No formation energy or thermal conductivity was compared. The check didn't have the cap on the spectrum, or our DFT code's relaxation, spectra and levels, so the errors with those are untested.", "properties": {"density": {"bar": "met", "least_change_taken_as_resolved": "10%"}, "Young's modulus": {"bar": "missed, with an error in a change of 20%, against a bar of 13% and 44% for predicting no change", "least_change_taken_as_resolved": "22%"}, "refractive index": {"bar": "missed, with an error in a change of 11%, against a bar of 3.5% and 22% for predicting no change", "least_change_taken_as_resolved": "13%"}, "mean bond length": {"bar": "missed, with an error in a change of 2.7% among films, against a bar of 2% and 22% for predicting no change", "least_change_taken_as_resolved": "4%"}, "mean coordination number": {"bar": "missed, with an error in a change of 13% (15% among films), against a bar of 10% and 69% for predicting no change", "least_change_taken_as_resolved": "17%"}}, "failed": {"Tauc gap, between like materials": "an error in a change of 29%, against a bar of 9% and 24% for predicting no change"}}, "caution": "Some of these results are doubtful; see the notes after them.", "atoms_in_the_cell": {"Ge": 15, "S": 24, "Se": 6, "Te": 55}, "density_g_per_cm3": 4.682, "youngs_modulus_gpa": null, "mean_coordination": 2.3, "mean_bond_length_angstrom": 2.512, "formation_energy_ev_per_atom": -0.034, "refractive_index": 3.261, "tauc_gap_ev": 0.963, "bulk_modulus_gpa": null, "shear_modulus_gpa": null, "hse06_gap_between_levels_at_gamma_ev": 1.181, "failures": ["It gave no response to a field. The electrons didn't reach self-consistency."], "structure_from_the_learned_potential": {"cubic_cell_side_angstrom": 14.754, "positions_angstrom": {"Ge": [[3.11, 10.985, 9.851], [0.102, 5.259, 7.838], [12.382, 4.925, 5.377], [1.409, 2.011, 2.388], [1.32, 11.059, 6.85], [11.244, 3.732, 1.941], [12.221, 3.259, 8.552], [11.02, 6.624, 14.696], [2.331, 14.125, 7.972], [0.555, 0.174, 10.818], [3.654, 13.058, 4.962], [1.084, 12.404, 12.211], [0.386, 14.288, 3.531], [11.802, 0.607, 10.544], [14.372, 7.838, 5.576]], "S": [[11.709, 3.24, 4.077], [13.661, 1.499, 11.44], [1.49, 7.126, 4.593], [2.695, 10.843, 12.05], [14.604, 12.847, 10.405], [1.847, 14.476, 12.59], [4.959, 9.884, 9.227], [14.383, 4.149, 5.963], [10.782, 13.991, 11.902], [10.766, 2.58, 10.095], [10.34, 5.794, 1.926], [3.423, 13.175, 9.649], [0.559, 13.15, 7.024], [3.772, 0.013, 6.396], [0.353, 0.263, 1.416], [1.328, 10.061, 8.848], [12.625, 6.971, 4.426], [13.916, 4.356, 9.615], [3.453, 11.068, 6.111], [9.749, 2.151, 1.53], [11.928, 14.298, 8.586], [14.19, 7.372, 7.735], [1.569, 1.17, 9.034], [1.961, 12.686, 3.565]], "Se": [[13.103, 3.369, 0.502], [14.281, 10.244, 5.485], [8.581, 2.129, 12.676], [14.185, 11.718, 13.721], [0.895, 1.5, 4.672], [10.994, 4.883, 7.305]], "Te": [[13.501, 7.438, 0.067], [3.971, 5.282, 0.965], [6.465, 10.063, 4.798], [10.366, 0.874, 14.128], [7.367, 3.946, 14.744], [0.961, 10.721, 0.792], [2.448, 7.637, 0.515], [10.934, 10.529, 13.799], [9.133, 1.159, 5.239], [5.274, 5.968, 9.514], [10.612, 10.318, 4.053], [7.652, 9.597, 2.344], [6.36, 7.359, 5.533], [0.896, 5.349, 13.012], [12.918, 1.211, 7.102], [3.418, 4.442, 3.529], [6.537, 6.23, 1.427], [9.748, 12.062, 2.139], [12.582, 7.867, 10.96], [11.466, 10.348, 11.063], [7.285, 6.945, 11.213], [11.56, 9.638, 7.651], [8.307, 11.846, 9.632], [12.808, 13.45, 4.211], [0.366, 4.333, 1.84], [3.895, 7.666, 11.292], [9.06, 7.089, 5.759], [3.025, 7.298, 6.443], [6.999, 10.787, 11.889], [7.819, 12.487, 13.873], [3.97, 1.688, 2.241], [13.699, 9.356, 2.056], [10.189, 6.284, 10.779], [12.124, 13.47, 1.544], [5.973, 1.466, 9.457], [5.846, 3.837, 6.06], [7.472, 3.489, 8.241], [2.662, 4.858, 7.729], [9.207, 8.318, 8.252], [5.498, 10.291, 0.729], [3.956, 2.4, 13.132], [6.095, 11.677, 7.966], [7.978, 0.21, 10.823], [9.191, 8.438, 14.101], [7.64, 13.615, 5.749], [1.18, 7.255, 11.032], [10.119, 11.743, 6.436], [3.874, 13.729, 0.975], [5.912, 4.409, 12.456], [5.747, 14.39, 13.794], [7.518, 2.88, 3.95], [5.808, 13.367, 3.471], [3.678, 9.106, 2.486], [2.094, 3.38, 11.429], [11.141, 4.742, 12.908]]}}, "structure_relaxed_by_dft": {"cubic_cell_side_angstrom": 14.913, "positions_angstrom": {"Ge": [[2.997, 11.214, 9.985], [0.238, 5.351, 7.958], [12.746, 5.076, 5.388], [1.705, 1.976, 2.471], [1.259, 11.177, 6.947], [11.304, 3.878, 2.046], [12.431, 3.411, 8.503], [11.4, 6.662, 0.028], [2.224, 14.274, 8.043], [0.411, 0.239, 10.801], [3.713, 13.125, 5.183], [0.899, 12.666, 12.299], [0.548, 14.452, 3.621], [11.92, 0.792, 10.37], [14.655, 7.996, 5.741]], "S": [[11.986, 3.382, 4.143], [13.7, 1.593, 11.459], [1.749, 7.47, 4.913], [2.468, 11.056, 12.174], [14.574, 13.07, 10.475], [1.706, 14.759, 12.56], [4.86, 10.11, 9.393], [14.721, 4.256, 6.04], [10.76, 14.329, 11.692], [10.864, 2.735, 9.937], [10.649, 6.028, 2.068], [3.347, 13.384, 9.728], [0.507, 13.279, 7.031], [3.746, 14.886, 6.552], [0.453, 0.35, 1.519], [1.217, 10.29, 8.995], [13.033, 7.091, 4.436], [14.142, 4.379, 9.675], [3.41, 11.152, 6.301], [9.66, 2.488, 1.608], [12.138, 14.613, 8.451], [14.438, 7.459, 7.883], [1.415, 1.19, 9.003], [2.209, 12.904, 3.544]], "Se": [[13.073, 3.497, 0.528], [14.337, 10.35, 5.645], [8.473, 2.185, 12.287], [14.257, 12.329, 14.043], [1.125, 1.508, 4.748], [11.405, 5.247, 7.355]], "Te": [[13.907, 7.363, 0.002], [4.462, 5.167, 1.146], [6.776, 9.713, 4.936], [10.351, 0.916, 13.56], [7.655, 3.618, 14.803], [0.912, 11.016, 0.736], [3.049, 7.595, 0.507], [11.475, 10.422, 13.926], [9.31, 0.892, 5.17], [5.441, 6.3, 9.685], [11.075, 10.292, 3.774], [7.736, 9.755, 2.354], [6.252, 7.025, 4.832], [0.997, 5.243, 13.128], [13.118, 1.417, 6.995], [3.382, 4.632, 3.758], [7.132, 5.733, 1.771], [9.963, 12.181, 2.117], [11.997, 7.489, 10.6], [11.527, 10.089, 11.187], [7.444, 7.207, 11.6], [10.885, 9.448, 7.564], [8.407, 11.073, 10.089], [13.116, 13.633, 4.346], [1.073, 4.469, 2.149], [3.817, 7.924, 11.434], [8.687, 6.114, 5.873], [3.101, 7.633, 6.901], [7.074, 10.731, 12.47], [7.806, 12.875, 14.022], [4.267, 1.447, 2.259], [14.086, 9.328, 1.939], [9.756, 5.783, 11.175], [12.171, 13.919, 1.785], [5.825, 2.213, 9.747], [5.834, 3.223, 5.879], [7.359, 3.945, 8.083], [2.845, 5.085, 7.882], [8.589, 7.978, 7.924], [5.444, 10.993, 1.276], [3.842, 2.457, 13.347], [6.293, 11.827, 8.398], [7.629, 0.359, 10.52], [9.592, 8.478, 14.364], [7.353, 14.515, 6.474], [1.194, 7.226, 11.249], [10.093, 11.576, 6.021], [3.845, 14.16, 0.585], [5.585, 4.632, 13.092], [5.678, 14.594, 13.492], [7.802, 2.97, 3.925], [6.163, 13.178, 4.275], [3.592, 9.354, 2.509], [2.092, 3.337, 11.459], [11.545, 4.46, 13.532]]}}, "structure_as_vasp_had_left_it": {"cubic_cell_side_angstrom": 14.875, "positions_angstrom": {"Ge": [[2.988, 11.23, 9.894], [0.305, 5.393, 7.877], [12.722, 5.031, 5.385], [1.474, 1.968, 2.379], [1.217, 11.209, 6.883], [11.277, 3.773, 2.055], [12.482, 3.401, 8.559], [11.321, 6.595, 0.076], [2.234, 14.302, 7.952], [0.512, 0.307, 10.794], [3.595, 13.17, 5.013], [0.961, 12.669, 12.259], [0.348, 14.387, 3.499], [11.951, 0.796, 10.552], [14.516, 8.008, 5.666]], "S": [[11.835, 3.342, 4.21], [13.786, 1.672, 11.497], [1.584, 7.434, 4.722], [2.524, 11.049, 12.096], [14.59, 13.118, 10.45], [1.802, 14.749, 12.561], [4.814, 10.121, 9.211], [14.743, 4.259, 5.984], [10.861, 14.289, 11.9], [10.934, 2.76, 10.04], [10.509, 5.894, 2.065], [3.316, 13.411, 9.671], [0.475, 13.319, 6.983], [3.746, 0.02, 6.424], [0.304, 0.299, 1.392], [1.185, 10.316, 8.936], [12.895, 7.048, 4.4], [14.257, 4.376, 9.632], [3.361, 11.204, 6.178], [9.701, 2.302, 1.564], [12.102, 14.569, 8.616], [14.398, 7.482, 7.825], [1.48, 1.261, 8.964], [2.001, 12.826, 3.482]], "Se": [[13.103, 3.447, 0.592], [14.236, 10.38, 5.607], [8.753, 2.271, 12.533], [14.214, 12.278, 13.926], [0.935, 1.451, 4.665], [11.454, 5.219, 7.399]], "Te": [[13.812, 7.324, 0.15], [4.166, 5.041, 1.059], [6.578, 9.737, 4.96], [10.432, 0.817, 13.962], [7.636, 3.636, 14.863], [0.869, 10.92, 0.676], [2.736, 7.499, 0.446], [11.385, 10.403, 13.827], [9.252, 1.05, 5.278], [5.8, 6.603, 9.771], [10.739, 10.324, 4.176], [7.615, 9.482, 2.418], [6.14, 7.037, 5.357], [1.134, 5.278, 13.03], [13.063, 1.345, 7.089], [3.149, 4.566, 3.659], [6.727, 5.592, 1.945], [9.737, 11.91, 2.174], [12.186, 7.439, 10.939], [11.398, 10.011, 11.069], [7.784, 7.481, 11.703], [11.271, 9.199, 7.555], [8.315, 11.301, 9.627], [12.85, 13.644, 4.199], [0.695, 4.421, 2.074], [4.148, 7.945, 11.688], [8.763, 6.212, 5.815], [3.005, 7.776, 6.618], [6.823, 10.876, 11.963], [7.838, 12.571, 13.877], [4.062, 1.551, 2.247], [13.905, 9.413, 1.968], [9.894, 5.719, 11.19], [12.007, 13.575, 1.583], [6.035, 2.262, 9.755], [5.787, 3.453, 6.007], [7.575, 3.966, 8.043], [2.914, 5.316, 7.9], [8.838, 7.994, 7.963], [5.488, 10.506, 0.907], [4.027, 2.395, 13.152], [6.069, 11.952, 8.109], [7.789, 0.494, 10.782], [9.523, 8.454, 14.389], [7.698, 13.659, 5.831], [1.497, 7.378, 11.3], [10.275, 11.631, 6.616], [3.91, 14.024, 0.741], [5.678, 4.643, 13.062], [5.754, 14.463, 13.572], [7.63, 2.829, 3.978], [5.909, 13.233, 3.725], [3.533, 9.243, 2.386], [2.224, 3.375, 11.349], [11.553, 4.46, 13.447]]}}, "notes_on_the_results": {"known_limit": "A later test found that the cells of amorphous Ge₁₅Te₅₅S₂₄Se₆ have partly unmixed. On average, Te is 81% of the atoms in a cell's richer half and 33% in the other, where a random mix would give about 63% and 47%. The means over the cells may therefore depend on their size, and needn't be a uniform film's.", "why_null": "Values of youngs_modulus_gpa, bulk_modulus_gpa and shear_modulus_gpa that aren't known to be sound are left out."}, "run_times": ["melt and quench on a learned NEP in LAMMPS, and an anneal on PET-MAD-S 1.6, 6 runs (100 atoms): 748 to 1,138 s each on 4 vCPUs (AMD EPYC, Intel Xeon).", "r²SCAN+rVV10 relaxation in our DFT code, 6 runs (100 atoms): 138 to 767 s each on 8 vCPUs (Intel Xeon).", "r²SCAN optical spectrum and HSE06 levels in our DFT code, 6 runs (100 atoms): 120 to 262 s each on 16 vCPUs (AMD EPYC, Intel Xeon)."]}